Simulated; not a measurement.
{"material": "amorphous SiO₂/largely crystalline HfO₂ with an oxide layer of 75% Pb and 25% Sc", "family": "dipole layers between amorphous silica and largely crystalline hafnia", "design": {"dopant": "Sc", "codopant": "Pb", "share": 75}, "added_cations_1e14_per_cm2": {"Pb": 5.44, "Sc": 1.81}, "method": "Learned potentials made this structure. NEP89 quenched the two films, and PET-MAD relaxed them, and then, with every mass set to 25 u, melted the middle of the stack at 5000 K, held it at 3200 K for 4.5 ps, cooled it to 1400 K in 9 ps and then to 100 K, and relaxed it. r²SCAN at 500 eV (PAW, Γ point, dipole correction) then relaxed it for up to 12 steps, towards 0.12 eV/Å. Atoms tagged 0 stayed where the potentials put them, and those tagged 2 moved as one body. The undoped stacks' and crystalline oxides' values were calculated beforehand in the DFT code, with the same PAW files. A threshold shift is the vacuum step of a blank, which is the same stack with a layer of HfO₂, less this stack's.", "check_against_measurements": "This method missed its check: for six elements, differences between mean shifts were 0.32 V off, where 0.25 was allowed and predicting no change gives 0.44. That supports a large change's direction, and not its size. The other quantities are unchecked. No measured shift was compared for Pb. Measured with Sc alone, in other stacks: −0.05 V for a whole film of its oxide, with fixed charge taken out (Adachi et al., ECS Transactions 11(4), 157, 2007).", "limits": "There is no silicon channel, gate metal or fixed charge, and the layer was put at the interface by hand. The potentials have no explicit long-range electrostatics. PET-MAD's energies favour large dipoles more than r²SCAN's do, so it probably exaggerates differences between layers. The slab's free faces can set its gap. The melt's height is fixed by an assumed volume for each oxide, which the added thickness mostly repeats.", "note": "This is one small glass. Its step scatters from glass to glass by 0.6 to 1.2 V, depending on the layer, so only the mean of many is a prediction. A state's shares are as the DFT code divides it among the atoms, and another division would give other shares.", "zero_of_the_shifts": "The blank only adds HfO₂ to HfO₂, which should shift nothing, yet its vacuum step lies 0.26 ± 0.05 V from that of the stack with no layer, for an unknown cause. So the zero of these shifts is unsure by about that much, and those from the blank were mostly more negative than the measured ones.", "threshold_shift_of_all_cells_V": {"mean": -0.781, "standard_error": 0.069, "cells": 127, "mean_from_the_stack_with_no_layer": -0.507}, "r2SCAN": {"vacuum_step_hafnia_less_silica_eV": -0.181, "slab_gap_eV": 3.229, "highest_filled_state_shares": {"Si": 0.01, "O": 0.73, "Hf": 0.02, "Sc": 0.01, "Pb": 0.23}, "lowest_empty_state_shares": {"Si": 0.01, "O": 0.41, "Hf": 0.02, "Sc": 0.03, "Pb": 0.52}, "threshold_shift_V": -2.124, "largest_force_left_eV_per_angstrom": 0.423, "dopants": {"Pb": {"effective_coordination_number": 3.72, "oxygen_bond_angstrom": 2.384, "share_of_its_oxygens_on_Si": 0.41, "share_of_its_oxygens_on_Hf": 0.59}, "Sc": {"effective_coordination_number": 3.81, "oxygen_bond_angstrom": 2.025, "share_of_its_oxygens_on_Si": 0.5, "share_of_its_oxygens_on_Hf": 0.62}}, "Si_O_Si_bridges": 44, "oxygens_on_one_Si": 8, "O_O_bonds": 0}, "structure_from_the_learned_potentials": {"cell_angstrom": [10.5, 10.5, 29.0], "elements": "Si O Si Si Si O O Si O O Si O O O O O Si O Si O O O O Si O Si Si O O O O Si O O O Si Si Si O O O Si Si Si Si O Si O O O O O O Si O O Si O O O O O O O O O Si O O Si O O Hf Hf O O O O Hf O Hf O O O O O O O Hf O O O O Hf Hf O O O Hf Hf O O Hf Hf O O O Hf O O O O O O O Hf Hf O Hf O O O O O O O O Hf O Hf O Hf Hf O O Hf O Hf O Hf O Hf Hf O Sc Sc O Pb O O Pb O Pb Pb O O O O O Pb Pb", "tags": "00010100000110000111010101100011010000111011011010101100001101001110101121222121112211121121222212212221221122112221221111221112121121122122111111111111111111111", "positions_angstrom": [[4.517, 4.554, 6.084], [3.075, 4.313, 6.778], [4.161, 9.939, 6.101], [0.683, 3.06, 13.538], [8.043, 7.101, 6.167], [4.123, 0.308, 10.119], [4.951, 3.144, 5.428], [3.866, 0.668, 8.582], [1.1, 3.578, 8.444], [8.564, 9.489, 8.533], [5.426, 1.963, 6.445], [7.384, 10.164, 10.854], [9.934, 3.799, 10.374], [9.339, 2.092, 8.172], [1.422, 2.11, 6.337], [8.844, 5.83, 5.57], [1.598, 0.598, 6.918], [9.287, 8.418, 11.008], [3.57, 9.795, 11.32], [0.447, 1.899, 12.419], [9.036, 8.365, 6.229], [5.222, 3.878, 11.189], [6.899, 2.22, 7.01], [7.682, 5.396, 12.709], [2.257, 0.732, 8.396], [5.254, 5.543, 10.988], [8.811, 9.736, 10.179], [7.51, 6.721, 7.664], [4.508, 1.939, 7.799], [8.569, 0.456, 6.276], [10.357, 9.93, 12.933], [0.556, 0.404, 11.833], [5.689, 4.797, 7.191], [9.172, 7.889, 13.759], [2.621, 10.382, 5.882], [6.006, 6.187, 7.963], [9.541, 4.578, 6.286], [8.461, 1.982, 6.791], [3.647, 5.807, 11.045], [4.946, 9.779, 12.235], [10.102, 0.277, 10.483], [9.264, 9.726, 7.065], [6.036, 3.088, 12.428], [10.018, 8.351, 12.479], [1.624, 3.633, 6.891], [2.165, 0.092, 11.729], [6.486, 10.456, 12.226], [5.227, 0.574, 5.63], [6.265, 6.082, 12.151], [0.638, 4.596, 6.027], [5.813, 5.992, 9.546], [5.017, 7.252, 7.242], [0.061, 2.821, 15.007], [2.375, 6.894, 11.877], [9.304, 4.631, 7.919], [4.519, 5.859, 5.093], [5.155, 7.275, 5.616], [0.322, 10.137, 7.11], [2.276, 3.4, 13.415], [3.118, 8.246, 11.125], [6.736, 7.377, 5.232], [1.231, 5.582, 11.132], [4.384, 8.617, 5.195], [4.37, 9.854, 7.741], [8.893, 5.875, 11.679], [6.15, 1.545, 12.085], [10.231, 4.983, 11.489], [8.979, 3.137, 5.769], [0.953, 7.68, 12.315], [10.008, 3.449, 8.804], [5.24, 3.324, 13.81], [7.501, 3.778, 12.409], [3.624, 2.906, 22.387], [1.905, 6.466, 19.713], [8.867, 1.495, 21.901], [3.626, 1.534, 23.861], [1.877, 4.024, 22.084], [1.893, 10.356, 18.128], [0.125, 2.91, 22.382], [7.075, 2.634, 20.236], [5.372, 1.113, 19.816], [3.633, 7.865, 20.107], [5.372, 1.496, 21.901], [3.622, 6.794, 23.832], [3.619, 2.97, 16.458], [8.896, 7.864, 18.263], [3.55, 8.894, 16.35], [1.879, 9.281, 22.073], [5.396, 6.415, 19.667], [5.444, 2.401, 18.264], [7.124, 4.355, 23.905], [1.954, 4.992, 18.181], [3.621, 4.352, 23.907], [0.128, 8.164, 22.353], [5.372, 5.502, 23.471], [8.873, 4.021, 22.09], [5.305, 4.938, 18.154], [3.63, 9.59, 23.891], [8.877, 0.24, 23.478], [0.039, 9.213, 18.378], [5.372, 4.022, 22.095], [0.126, 4.354, 23.9], [7.127, 8.161, 22.357], [3.625, 3.803, 18.446], [0.124, 6.794, 23.825], [5.37, 6.749, 21.879], [3.563, 2.631, 20.136], [8.908, 6.662, 19.814], [5.382, 9.279, 22.076], [1.877, 6.754, 21.875], [3.579, 0.084, 19.996], [7.218, 3.432, 16.358], [7.122, 1.536, 23.862], [0.129, 9.592, 23.891], [0.126, 1.535, 23.852], [8.868, 1.268, 19.79], [3.628, 8.162, 22.354], [7.122, 6.794, 23.833], [7.029, 3.698, 18.396], [5.358, 10.232, 18.233], [7.214, 9.032, 16.322], [0.151, 7.927, 20.208], [8.868, 6.75, 21.875], [7.131, 9.591, 23.896], [7.351, 5.377, 19.536], [3.649, 5.362, 19.971], [8.826, 10.425, 18.186], [1.876, 5.502, 23.463], [1.768, 7.792, 18.174], [7.122, 2.908, 22.388], [0.174, 2.652, 20.273], [7.167, 9.171, 18.44], [8.874, 5.502, 23.466], [0.106, 0.113, 19.945], [7.093, 7.873, 20.189], [5.379, 0.24, 23.48], [1.88, 1.498, 21.899], [0.165, 3.903, 18.493], [8.877, 9.279, 22.074], [1.88, 0.24, 23.477], [7.136, 0.091, 20.008], [1.832, 1.198, 19.797], [3.607, 9.134, 18.436], [5.414, 7.705, 18.117], [8.668, 9.345, 14.96], [8.856, 4.188, 15.469], [7.28, 10.112, 13.58], [1.598, 7.718, 15.77], [7.936, 5.507, 14.276], [2.918, 6.521, 13.346], [2.696, 3.638, 11.023], [9.655, 4.889, 17.074], [5.44, 7.788, 15.744], [1.93, 1.359, 16.169], [8.904, 2.744, 18.405], [10.45, 9.244, 16.255], [1.636, 2.45, 18.15], [10.342, 4.33, 12.973], [0.027, 5.397, 19.834], [3.663, 4.772, 14.66], [5.598, 1.906, 15.824]]}, "structure_after_r2SCAN": {"cell_angstrom": [10.5, 10.5, 29.0], "elements": "Si O Si Si Si O O Si O O Si O O O O O Si O Si O O O O Si O Si Si O O O O Si O O O Si Si Si O O O Si Si Si Si O Si O O O O O O Si O O Si O O O O O O O O O Si O O Si O O Hf Hf O O O O Hf O Hf O O O O O O O Hf O O O O Hf Hf O O O Hf Hf O O Hf Hf O O O Hf O O O O O O O Hf Hf O Hf O O O O O O O O Hf O Hf O Hf Hf O O Hf O Hf O Hf O Hf Hf O Sc Sc O Pb O O Pb O Pb Pb O O O O O Pb Pb", "tags": "00010100000110000111010101100011010000111011011010101100001101001110101121222121112211121121222212212221221122112221221111221112121121122122111111111111111111111", "positions_angstrom": [[4.517, 4.554, 6.084], [3.075, 4.313, 6.778], [4.161, 9.939, 6.101], [0.469, 3.043, 13.719], [8.043, 7.101, 6.167], [4.122, 0.342, 10.116], [4.951, 3.144, 5.428], [3.866, 0.668, 8.582], [1.1, 3.578, 8.444], [8.564, 9.489, 8.533], [5.426, 1.963, 6.445], [7.444, 9.903, 10.827], [9.813, 3.603, 10.388], [9.339, 2.092, 8.172], [1.422, 2.11, 6.337], [8.844, 5.83, 5.57], [1.598, 0.598, 6.918], [9.537, 8.335, 10.747], [3.588, 9.871, 11.332], [0.353, 1.775, 12.674], [9.036, 8.365, 6.229], [5.155, 3.884, 10.866], [6.899, 2.22, 7.01], [7.452, 5.385, 12.612], [2.257, 0.732, 8.396], [5.09, 5.527, 10.856], [8.888, 9.68, 10.135], [7.51, 6.721, 7.664], [4.508, 1.939, 7.799], [8.569, 0.456, 6.276], [10.395, 9.761, 12.848], [0.528, 0.384, 11.874], [5.689, 4.797, 7.191], [8.986, 7.736, 13.339], [2.621, 10.382, 5.882], [6.006, 6.187, 7.963], [9.541, 4.578, 6.286], [8.461, 1.982, 6.791], [3.475, 5.819, 10.887], [4.98, 9.882, 12.232], [10.076, 0.319, 10.518], [9.264, 9.726, 7.065], [5.876, 2.954, 12.057], [10.056, 8.23, 12.288], [1.624, 3.633, 6.891], [2.164, 0.147, 11.734], [6.555, 10.495, 12.064], [5.227, 0.574, 5.63], [6.039, 6.062, 12.066], [0.638, 4.596, 6.027], [5.735, 6.102, 9.517], [5.017, 7.252, 7.242], [-0.18, 2.864, 15.192], [2.502, 6.928, 11.84], [9.304, 4.631, 7.919], [4.519, 5.859, 5.093], [5.155, 7.275, 5.616], [0.322, 10.137, 7.11], [1.969, 3.579, 13.488], [3.186, 8.313, 11.131], [6.736, 7.377, 5.232], [1.018, 5.344, 11.24], [4.384, 8.617, 5.195], [4.37, 9.854, 7.741], [8.683, 5.715, 11.555], [6.309, 1.515, 11.532], [10.018, 4.792, 11.526], [8.979, 3.137, 5.769], [1.021, 7.566, 12.253], [10.008, 3.449, 8.804], [4.787, 2.803, 13.225], [7.232, 3.753, 12.432], [3.36, 2.08, 21.562], [1.606, 5.638, 18.918], [8.603, 0.669, 21.076], [3.362, 0.708, 23.036], [1.613, 3.198, 21.259], [1.659, 9.574, 17.437], [-0.139, 2.084, 21.557], [6.881, 1.819, 19.421], [5.128, 0.335, 19.009], [3.377, 7.046, 19.338], [5.108, 0.67, 21.076], [3.358, 5.968, 23.007], [3.413, 2.317, 15.719], [8.643, 7.105, 17.444], [3.146, 8.37, 15.59], [1.615, 8.455, 21.248], [5.098, 5.653, 18.881], [5.225, 1.676, 17.511], [6.86, 3.529, 23.08], [1.65, 4.199, 17.336], [3.357, 3.526, 23.082], [-0.137, 7.338, 21.528], [5.108, 4.676, 22.646], [8.609, 3.195, 21.265], [5.046, 4.188, 17.376], [3.366, 8.764, 23.066], [8.613, -0.586, 22.654], [-0.21, 8.401, 17.697], [5.108, 3.196, 21.27], [-0.138, 3.528, 23.074], [6.863, 7.335, 21.532], [3.35, 3.013, 17.724], [-0.14, 5.968, 23.0], [5.106, 5.923, 21.054], [3.317, 1.801, 19.363], [8.621, 5.718, 18.882], [5.118, 8.453, 21.251], [1.612, 5.928, 21.05], [3.352, -0.73, 19.238], [6.858, 2.846, 15.585], [6.858, 0.71, 23.037], [-0.136, 8.766, 23.066], [-0.138, 0.709, 23.027], [8.594, 0.456, 18.955], [3.364, 7.336, 21.529], [6.858, 5.968, 23.008], [6.842, 3.035, 17.708], [5.084, 9.508, 17.419], [6.916, 8.461, 15.605], [-0.145, 7.054, 19.382], [8.604, 5.924, 21.05], [6.867, 8.765, 23.071], [6.914, 4.557, 19.055], [3.347, 4.541, 19.174], [8.58, 9.636, 17.329], [1.612, 4.676, 22.638], [1.546, 7.027, 17.439], [6.858, 2.082, 21.563], [-0.096, 1.858, 19.404], [6.88, 8.37, 17.666], [8.61, 4.676, 22.64], [-0.166, -0.695, 19.186], [6.827, 7.059, 19.338], [5.115, -0.586, 22.655], [1.616, 0.672, 21.074], [-0.114, 3.038, 17.678], [8.613, 8.453, 21.248], [1.616, -0.586, 22.652], [6.886, -0.716, 19.191], [1.601, 0.4, 19.027], [3.385, 8.342, 17.706], [5.089, 6.973, 17.307], [8.525, 9.104, 14.721], [8.382, 3.952, 15.11], [7.341, 10.35, 13.447], [1.367, 6.954, 15.058], [7.619, 5.548, 14.186], [3.081, 6.516, 13.261], [2.472, 3.555, 11.194], [8.682, 4.338, 17.065], [5.085, 7.392, 14.784], [1.692, 0.214, 15.51], [8.649, 1.864, 17.504], [10.416, 8.755, 15.61], [1.461, 1.639, 17.389], [9.941, 4.137, 13.035], [-0.183, 4.522, 19.069], [3.829, 4.22, 14.676], [5.368, 1.108, 15.226]]}, "run_times": ["melt and quench of 2 cells with the learned potential PET-MAD, 64 runs (161 atoms): 2,574 to 8,389 s each on 4 vCPUs (AMD EPYC, Intel Xeon).", "r²SCAN relaxation, 128 runs (161 atoms): 114 to 1,259 s each on 16 vCPUs (AMD EPYC, Intel Xeon).", "HSE06 single point, 4 runs (161 atoms): 429 to 962 s each on 16 vCPUs (AMD EPYC, Intel Xeon)."]}